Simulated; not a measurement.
{"material": "amorphous In₄₈Mg₂₄Ga₂₀Zn₈ oxide", "family": "amorphous oxide semiconductors", "design": {"base": "In", "second": "Zn", "second_percent": 8, "third": "Ga", "third_percent": 20, "fourth": "Mg", "fourth_percent": 24}, "nominal_atomic_percent": {"Ga": 8.55, "In": 20.51, "Mg": 10.26, "O": 57.26, "Zn": 3.42}, "method": "One cell of this glass, which learned potentials quenched from the melt and DFT then relaxed. One cell's values scatter about the glass's. Springs kept the hot anions from pairing. So fast a quench leaves more disorder than a real glass has, and the composition may really crystallise or unmix. VASP then calculated the cells in r²SCAN+rVV10 at one k-point, without spin. A cell counts as relaxed if no force is over 0.15 eV/Å. A learned potential proposes how the ions follow a strain or a field, and directions in which it slides are pinned. That can leave one cell's modulus a fifth too high. The moduli are Voigt's averages, an upper bound. Neighbours are counted within 1.32 times the cation's usual distance to its three nearest anions, and their means are over the cations. The mean bond length averages each kind of bond's median. The formation energy is from the elements' crystals and molecules, whose runs had their own cutoff and k-meshes, with no correction. The electrons' responses are plain r²SCAN's. The spectrum is of independent electrons on a finer mesh, with the empty bands raised by HSE06's shift. Tauc's line is fitted where α is 30,000 to 200,000 per cm, and no gap is given where it ends well below the cells' lowest transitions. The index is at 633 nm, from ε∞ in a finite field, with that spectrum's dispersion.", "check_against_measurements": {"summary": "Against measurements on dense films and bulk glasses of oxides and oxynitrides, this method's mean error, and its root-mean-square error in a change, were: density 1% low and 5% (45 cases); Young's modulus 18% low and 21% (29 cases); index 1% high and 3% (34 cases); dielectric constant κ 3% low and 37% (76 cases); Tauc gap 13% low and 23% (31 cases, and 1 with no value). Over amorphous materials of all sorts, they were 1% high and 2% for 50 bond lengths, and 1% high and 13% for 53 coordination numbers. No formation energy or thermal conductivity was compared.", "properties": {"density": {"bar": "met", "least_change_taken_as_resolved": "12%"}, "Young's modulus": {"bar": "missed, with an error in a change of 21% (23% among films), against a bar of 11% and 64% for predicting no change", "least_change_taken_as_resolved": "26%"}, "refractive index": {"bar": "missed, with an error in a change of 4.1% among films, against a bar of 3.5% and 19% for predicting no change", "least_change_taken_as_resolved": "7%"}, "dielectric constant κ": {"bar": "missed, with an error in a change of 37% (45% among films), against a bar of 15% and 90% for predicting no change", "least_change_taken_as_resolved": "57%"}, "mean bond length": {"bar": "missed, with an error in a change of 2.7% among films, against a bar of 2% and 22% for predicting no change", "least_change_taken_as_resolved": "4%"}, "mean coordination number": {"bar": "missed, with an error in a change of 13% (15% among films), against a bar of 10% and 69% for predicting no change", "least_change_taken_as_resolved": "17%"}}}, "atoms_in_the_cell": {"Ga": 8, "In": 20, "Mg": 10, "O": 56, "Zn": 4}, "density_g_per_cm3": 5.739, "youngs_modulus_gpa": 114.262, "mean_coordination": 5.024, "mean_bond_length_angstrom": 2.068, "formation_energy_ev_per_atom": -2.034, "bulk_modulus_gpa": 121.475, "shear_modulus_gpa": 42.533, "failures": [], "structure_from_the_learned_potential": {"cubic_cell_side_angstrom": 10.736, "positions_angstrom": {"Ga": [[5.079, 10.664, 7.606], [6.981, 2.246, 8.026], [4.36, 0.481, 4.656], [3.068, 2.22, 9.394], [6.684, 1.078, 2.712], [8.542, 6.494, 3.532], [8.157, 9.525, 0.701], [5.27, 9.137, 2.446]], "In": [[1.16, 0.661, 3.737], [7.064, 7.608, 8.869], [4.539, 6.336, 4.02], [6.617, 5.287, 6.217], [8.481, 2.26, 0.416], [0.517, 8.534, 2.224], [3.282, 1.001, 1.551], [9.926, 5.753, 0.375], [6.926, 9.05, 5.351], [3.37, 8.657, 10.408], [1.641, 5.697, 5.308], [1.176, 2.74, 6.226], [0.852, 7.956, 8.445], [2.774, 5.802, 1.444], [6.776, 3.886, 3.454], [2.104, 10.615, 7.943], [6.138, 6.599, 0.953], [4.238, 7.615, 7.136], [9.667, 3.246, 3.833], [8.951, 10.556, 8.252]], "Mg": [[8.597, 1.139, 5.597], [4.233, 3.652, 7.198], [0.465, 0.104, 0.159], [3.369, 3.319, 4.051], [10.239, 2.547, 8.698], [10.125, 8.737, 5.696], [9.924, 5.699, 7.336], [4.161, 5.715, 9.335], [5.514, 3.397, 0.306], [5.562, 0.274, 10.351]], "O": [[0.337, 6.996, 6.429], [1.53, 10.52, 1.899], [6.025, 8.743, 7.41], [3.119, 7.13, 5.376], [7.254, 0.479, 0.922], [9.877, 9.661, 1.2], [4.567, 7.365, 2.249], [6.897, 3.168, 9.66], [3.905, 9.662, 3.756], [7.992, 5.962, 7.686], [4.864, 1.606, 3.186], [3.118, 4.04, 8.964], [3.957, 1.652, 7.833], [5.979, 7.124, 5.271], [2.784, 5.233, 3.394], [5.213, 7.382, 9.918], [10.465, 1.564, 4.958], [5.684, 0.225, 5.885], [8.657, 7.895, 4.633], [4.132, 10.138, 9.12], [9.482, 3.872, 10.11], [1.505, 9.566, 9.732], [1.195, 4.811, 0.45], [6.191, 3.316, 6.827], [2.159, 2.416, 2.694], [3.267, 9.506, 6.658], [0.22, 4.099, 7.665], [4.454, 10.021, 1.016], [0.36, 4.211, 4.837], [4.968, 5.66, 7.542], [1.784, 1.707, 10.665], [6.845, 8.505, 1.412], [2.805, 7.155, 8.76], [9.999, 6.637, 2.293], [8.338, 4.846, 4.646], [4.429, 1.885, 10.726], [2.814, 3.993, 5.902], [0.111, 9.631, 7.424], [4.569, 5.081, 0.521], [8.311, 9.082, 9.594], [1.984, 7.644, 1.005], [7.853, 6.239, 10.461], [8.737, 1.907, 7.431], [2.692, 1.263, 5.082], [9.959, 2.679, 1.897], [1.188, 1.681, 8.006], [7.102, 5.788, 2.595], [10.603, 6.345, 9.204], [6.556, 10.096, 3.475], [5.16, 4.398, 4.538], [9.685, 1.009, 9.897], [6.802, 2.879, 1.677], [6.608, 0.545, 8.621], [8.556, 10.046, 6.209], [7.789, 2.009, 4.0], [0.737, 9.241, 4.249]], "Zn": [[2.538, 8.94, 4.917], [1.314, 4.809, 9.13], [7.924, 4.728, 9.231], [1.021, 3.023, 1.214]]}}, "structure_relaxed_by_dft": {"cubic_cell_side_angstrom": 10.718, "positions_angstrom": {"Ga": [[5.069, 10.649, 7.589], [6.963, 2.241, 8.001], [4.356, 0.489, 4.65], [3.052, 2.219, 9.365], [6.675, 1.077, 2.697], [8.531, 6.478, 3.528], [8.146, 9.509, 0.699], [5.266, 9.116, 2.443]], "In": [[1.15, 0.661, 3.727], [7.048, 7.589, 8.852], [4.516, 6.335, 4.014], [6.613, 5.285, 6.194], [8.461, 2.256, 0.405], [0.515, 8.508, 2.232], [3.276, 1.006, 1.543], [9.9, 5.736, 0.374], [6.914, 9.037, 5.339], [3.361, 8.641, 10.404], [1.626, 5.693, 5.302], [1.177, 2.734, 6.217], [0.838, 7.941, 8.439], [2.76, 5.78, 1.431], [6.752, 3.866, 3.458], [2.09, 10.591, 7.936], [6.128, 6.577, 0.953], [4.228, 7.604, 7.136], [9.65, 3.232, 3.825], [8.927, 10.536, 8.243]], "Mg": [[8.579, 1.136, 5.592], [4.236, 3.652, 7.183], [0.464, 0.101, 0.171], [3.345, 3.335, 4.042], [10.234, 2.542, 8.691], [10.112, 8.73, 5.684], [9.902, 5.683, 7.316], [4.154, 5.704, 9.321], [5.503, 3.386, 0.309], [5.551, 0.268, 10.324]], "O": [[0.327, 6.992, 6.421], [1.539, 10.486, 1.902], [6.017, 8.724, 7.394], [3.11, 7.118, 5.385], [7.236, 0.477, 0.903], [9.862, 9.651, 1.223], [4.554, 7.346, 2.235], [6.867, 3.166, 9.634], [3.911, 9.636, 3.76], [7.981, 5.957, 7.663], [4.852, 1.612, 3.17], [3.118, 4.045, 8.943], [3.989, 1.661, 7.811], [5.974, 7.115, 5.246], [2.759, 5.236, 3.387], [5.19, 7.374, 9.903], [10.447, 1.557, 4.958], [5.696, 0.236, 5.87], [8.65, 7.894, 4.619], [4.119, 10.12, 9.112], [9.458, 3.862, 10.088], [1.497, 9.544, 9.726], [1.186, 4.802, 0.44], [6.189, 3.309, 6.778], [2.15, 2.417, 2.694], [3.278, 9.503, 6.655], [0.221, 4.089, 7.645], [4.454, 10.009, 1.014], [0.358, 4.207, 4.813], [4.98, 5.65, 7.538], [1.778, 1.693, 10.656], [6.839, 8.476, 1.414], [2.784, 7.128, 8.744], [9.99, 6.625, 2.288], [8.318, 4.836, 4.653], [4.424, 1.877, 10.699], [2.809, 3.999, 5.896], [0.116, 9.626, 7.413], [4.558, 5.065, 0.52], [8.303, 9.054, 9.578], [1.977, 7.626, 1.01], [7.833, 6.225, 10.437], [8.732, 1.914, 7.422], [2.676, 1.256, 5.085], [9.933, 2.652, 1.892], [1.229, 1.701, 8.022], [7.103, 5.755, 2.578], [10.567, 6.333, 9.188], [6.558, 10.077, 3.47], [5.131, 4.394, 4.521], [9.677, 1.001, 9.882], [6.796, 2.876, 1.671], [6.613, 0.531, 8.61], [8.543, 10.022, 6.205], [7.784, 2.006, 3.994], [0.736, 9.226, 4.248]], "Zn": [[2.532, 8.931, 4.921], [1.318, 4.827, 9.102], [7.901, 4.718, 9.201], [1.009, 3.021, 1.207]]}}, "run_times": ["melt and quench on the learned potential PET-MAD-S 1.6 (with VASP's single points, to correct its pressure), 6 runs (98 to 103 atoms): 2,313 to 4,298 s each on 16 vCPUs (AMD EPYC, Intel Xeon).", "r²SCAN+rVV10 relaxation in VASP, 6 runs (98 to 103 atoms): 1,532 to 5,683 s each on 16 vCPUs (AMD EPYC, Intel Xeon).", "r²SCAN response to a field in VASP, 4 runs (98 to 103 atoms): 946 to 2,300 s each on 16 vCPUs (AMD EPYC, Intel Xeon).", "r²SCAN+rVV10 force constants in VASP, 4 runs (98 to 103 atoms): 642 to 2,082 s each on 16 vCPUs (AMD EPYC, Intel Xeon).", "r²SCAN+rVV10 elastic constants in VASP, 5 runs (98 to 101 atoms): 1,164 to 3,943 s each on 16 vCPUs (AMD EPYC, Intel Xeon).", "HSE06 levels in VASP, 4 runs (98 to 103 atoms): 126 to 369 s each on 16 vCPUs (AMD EPYC, Intel Xeon).", "r²SCAN optical spectrum in VASP, 4 runs (98 to 103 atoms): 647 to 1,823 s each on 16 vCPUs (AMD EPYC, Intel Xeon).", "r²SCAN+rVV10 elastic constants in VASP, with no result: 5,227 s on 16 vCPUs (AMD EPYC)."]}